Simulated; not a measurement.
{"material": "Pd₅B₂ on H-terminated diamond(001)", "family": "contacts to diamond", "design": {"semiconductor": "diamond", "face": "(001)", "contact": "Pd5B2", "termination": "H"}, "name": "Pd₅B₂ on H-terminated diamond(001)", "semiconductor": "diamond", "semiconductor_face": "(001)", "contact": "Pd5B2", "contact_structure": "relaxed from COD 1525620", "contact_space_group": "C2/c", "spin": "none, so any magnetic order is left out", "terminating_element": "H", "segregated_element": null, "method": "Periodic cells of alternating semiconductor and contact, each with two interfaces and its own orientation of the contact, which takes the strain. The learned potential PET-MAD chose each cell's endings and arrangement. Our DFT code then relaxed all but the semiconductor's middle in r²SCAN (PAW, 480 eV). The shape in which the cell was searched couldn't hold the diamond's dimers in straight rows, so after its relaxation it was doubled, its dimers were aligned, and the potential and then r²SCAN relaxed it again, on the same k-points. A barrier joins r²SCAN's Fermi level to the bulk's HSE06 band edges through the electrostatic potential in that middle, with spin–orbit coupling in the valence edge. It and the interface energy are means of the cell's two interfaces. The interface energy is against the bulk semiconductor and the strained contact, whose strain energy is the learned potential's, at the chemical potentials given, which are in the middle of any range that is left free, and against the pure element for any added atoms. That with no reservoir has each cell at the potentials that favour it least, of those that the two crystals allow. A relaxation has settled once its forces are under 0.12 eV/Å and the next step promises under 0.03 eV, or once they are under 0.35 eV/Å and two steps have gained under 0.03 eV.", "check_against_measurements": {"summary": "This method failed its comparison with measurements on such contacts. Against published hole barriers of 38 contacts on bare or terminated diamond, it was 0.62 eV off (root mean square), and 0.31 eV too high on average. The difference between two contacts or terminations was 0.66 eV off, which ties with the 0.67 eV of predicting none. Compounds and interface energies are unchecked. That comparison came before terminated faces were made to keep their order, and a rerun of most of those cases was no better. The calculated gap is 5.30 eV, against a measured 5.47 (as quoted by Baumann and Nemanich, Journal of Applied Physics 83, 2072, 1998). So these values are this method's, and aren't known to be a real contact's.", "properties": {}}, "notes": ["with one cell, the barrier is that of the arrangement found, and another search could give a different one", "every interface is clean and at 0 K; the search lets the outer 3 to 4 Å of each crystal mix, which for a reactive metal can take up most or all of the contact, as that may be only 11 Å thick", "the search is short and can miss the lowest arrangement, and the barriers have no image lowering or band bending", "the k-mesh is shifted to leave out the zone's centre, so states at a band's very edge aren't sampled; a negative barrier means that the Fermi level lies in the band, and its size is rough", "VASP supplied the band edges' small steps from the k-mesh to the true extrema, and the spin–orbit shift", "each face has one terminating atom for each of its outer atoms, and the search favoured arrangements that keep that layer on it under the contact"], "caution": "Some of these results are doubtful; see the notes after them.", "electron_barrier_eV": 4.86, "hole_barrier_eV": 0.43, "hse06_band_gap_eV": 5.3, "interface_energy_J_per_m2": 1.57, "interface_energy_with_no_reservoir_J_per_m2": 1.77, "values_are": "means over the cells", "cells_without_a_result": 0, "barrier_standard_error_eV": 0.14, "barrier_standard_error_is": "from the 0.14 eV by which such a contact's cells usually scatter", "chemical_potentials_against_the_elements_eV": {"C": 0.0, "Pd": -0.19, "B": -0.47}, "cells": [{"contact_face": "(20-1)", "contact_strains_percent": [1.4, -4.6], "area_angstrom2": 76.1, "formula": "C240H24B24Pd70", "electron_barrier_eV": 4.86, "hole_barrier_eV": 0.43, "interface_energy_J_per_m2": 1.57, "k_mesh": [6, 2, 1], "largest_force_eV_per_angstrom": 0.293, "relaxation_settled": true, "thickest_mixed_layer_angstrom": 0.0, "contact_atoms": 94, "contact_atoms_over_3.6_angstrom_from_the_semiconductors": 86, "structure_from_the_learned_potential": {"lattice_angstrom": [[-5.035, 0.0, 0.0], [-5.035, -15.106, 0.0], [3.763, 3.606, 37.159]], "species": ["B", "Pd", "Pd", "Pd", "B", "Pd", "Pd", "B", "Pd", "Pd", "Pd", "Pd", "H", "H", "H", "H", "H", "H", "C", "C", "C", "C", "C", "C", "C", "C", "C", "C", "C", "C", "C", "C", "C", "C", "C", "C", "C", "C", "C", "C", "C", "C", "C", "C", "C", "C", "C", "C", "C", "C", "C", "C", "C", "C", "C", "C", "C", "C", "C", "C", "C", "C", "C", "C", "C", "C", "C", "C", "C", "C", "C", "C", "C", "C", "C", "C", "C", "C", "C", "C", "C", "C", "C", "C", "C", "C", "C", "C", "C", "C", "C", "C", "C", "C", "C", "C", "C", "C", "C", "C", "C", "C", "C", "C", "C", "C", "C", "C", "C", "C", "C", "C", "C", "C", "C", "C", "C", "C", "C", "C", "C", "C", "C", "C", "C", "C", "C", "C", "C", "C", "C", "C", "C", "C", "C", "C", "C", "C", "H", "H", "H", "H", "H", "H", "Pd", "Pd", "Pd", "Pd", "B", "Pd", "Pd", "B", "Pd", "Pd", "Pd", "B", "Pd", "Pd", "B", "Pd", "Pd", "Pd", "B", "Pd", "Pd", "B", "Pd", "Pd", "Pd", "B", "Pd", "Pd", "B", "Pd", "Pd", "Pd", "B", "Pd", "Pd", "B", "Pd", "Pd", "Pd", "B", "Pd", "Pd", "B", "Pd", "Pd", "Pd", "Pd", "H", "H", "H", "H", "H", "H", "C", "C", "C", "C", "C", "C", "C", "C", "C", "C", "C", "C", "C", "C", "C", "C", "C", "C", "C", "C", "C", "C", "C", "C", "C", "C", "C", "C", "C", "C", "C", "C", "C", "C", "C", "C", "C", "C", "C", "C", "C", "C", "C", "C", "C", "C", "C", "C", "C", "C", "C", "C", "C", "C", "C", "C", "C", "C", "C", "C", "C", "C", "C", "C", "C", "C", "C", "C", "C", "C", "C", "C", "C", "C", "C", "C", "C", "C", "C", "C", "C", "C", "C", "C", "C", "C", "C", "C", "C", "C", "C", "C", "C", "C", "C", "C", "C", "C", "C", "C", "C", "C", "C", "C", "C", "C", "C", "C", "C", "C", "C", "C", "C", "C", "C", "C", "C", "C", "C", "C", "H", "H", "H", "H", "H", "H", "Pd", "Pd", "Pd", "Pd", "B", "Pd", "Pd", "B", "Pd", "Pd", "Pd", "B", "Pd", "Pd", "B", "Pd", "Pd", "Pd", "B", "Pd", "Pd", "B", "Pd", "Pd", "Pd", "B", "Pd", "Pd", "B", "Pd", "Pd", "Pd", "B", "Pd", "Pd"], "cartesian_positions_angstrom": [[-4.716, -1.484, -14.854], [-2.814, -4.96, -14.676], [-5.421, -3.526, -14.603], [-2.788, -2.183, -14.439], [-4.801, -5.564, -13.962], [-6.211, -7.137, -13.864], [-5.268, -1.568, -12.768], [-1.836, -2.929, -12.622], [-3.711, -6.48, -12.477], [-6.18, -4.894, -12.322], [-3.668, -3.767, -12.236], [-2.702, -1.206, -11.795], [-3.807, -6.288, -9.848], [-3.8, -3.783, -9.839], [-6.266, -6.299, -9.841], [-6.278, -3.772, -9.84], [-1.236, -1.255, -9.848], [-3.8, -1.28, -9.843], [-4.23, -6.292, -8.832], [-5.841, -6.298, -8.829], [-5.844, -3.772, -8.832], [-4.233, -3.78, -8.823], [-0.806, -1.257, -8.832], [-4.23, -1.269, -8.82], [-3.872, -7.544, -8.019], [-6.201, -7.55, -8.015], [-6.193, -5.033, -8.025], [-1.164, -2.512, -8.02], [-3.868, -5.036, -8.019], [-3.867, -2.524, -8.012], [-2.519, 0.0, -7.209], [-2.513, -2.517, -7.206], [-2.511, -5.031, -7.21], [-5.033, -5.035, -7.033], [-5.036, -2.514, -7.026], [-2.52, -7.546, -7.205], [-2.518, -1.258, -6.285], [-5.034, -6.288, -6.179], [-2.517, -3.776, -6.278], [-5.032, -3.778, -6.179], [-2.519, -6.292, -6.28], [-5.036, -1.258, -6.174], [-3.765, -3.775, -5.336], [-1.267, -3.774, -5.339], [-6.31, -6.291, -5.34], [-1.272, -1.259, -5.336], [-3.764, -1.258, -5.336], [-3.761, -6.294, -5.338], [-6.304, -7.552, -4.45], [-3.766, -7.555, -4.45], [-6.304, -5.032, -4.452], [-3.767, -5.035, -4.451], [-3.764, -2.517, -4.449], [-1.27, -2.518, -4.45], [-5.036, -5.036, -3.561], [-5.036, -2.518, -3.561], [-2.518, -5.036, -3.561], [-2.518, -2.518, -3.561], [-2.518, 0.0, -3.561], [0.0, 0.0, -3.561], [-5.036, -3.777, -2.67], [-5.036, -1.259, -2.67], [-2.518, -3.777, -2.67], [-2.518, -1.259, -2.67], [-5.036, -6.294, -2.67], [-2.518, -6.294, -2.67], [-3.777, -6.294, -1.78], [-3.777, -3.777, -1.78], [-6.294, -6.294, -1.78], [-6.294, -3.777, -1.78], [-1.259, -1.259, -1.78], [-3.777, -1.259, -1.78], [-3.777, -5.036, -0.89], [-3.777, -2.518, -0.89], [-6.294, -5.036, -0.89], [-1.259, -2.518, -0.89], [-1.259, 0.0, -0.89], [-3.777, 0.0, -0.89], [-2.518, -7.553, 0.0], [-2.518, -5.036, 0.0], [-5.036, -7.553, 0.0], [-5.036, -5.036, 0.0], [-5.036, -2.518, 0.0], [-2.518, -2.518, 0.0], [-2.518, -6.294, 0.89], [-2.518, -3.777, 0.89], [-5.036, -6.294, 0.89], [-5.036, -3.777, 0.89], [-5.036, -1.259, 0.89], [-2.518, -1.259, 0.89], [-3.777, -1.259, 1.78], [-6.294, -6.294, 1.78], [-1.259, -1.259, 1.78], [-3.777, -6.294, 1.78], [-3.777, -3.777, 1.78], [-1.259, -3.777, 1.78], [-6.294, -7.553, 2.67], [-6.294, -5.036, 2.67], [-3.777, -7.553, 2.67], [-3.777, -5.036, 2.67], [-3.777, -2.518, 2.67], [-1.259, -2.518, 2.67], [-2.518, -2.518, 3.561], [-5.036, -7.553, 3.561], [-5.036, -2.518, 3.561], [-2.518, -7.553, 3.561], [-2.518, -5.036, 3.561], [-5.036, -5.036, 3.561], [-5.049, -1.257, 4.448], [-5.045, -3.778, 4.453], [-2.512, -3.778, 4.453], [-2.512, -1.256, 4.45], [-5.043, -6.294, 4.448], [-2.513, -6.294, 4.449], [-3.779, -6.296, 5.288], [-1.262, -1.26, 5.392], [-3.779, -3.778, 5.292], [-6.297, -3.78, 5.391], [-3.782, -1.256, 5.295], [-6.296, -6.296, 5.388], [-3.778, -5.04, 6.139], [-1.268, 0.001, 6.316], [-3.781, -2.515, 6.139], [-1.264, -2.524, 6.316], [-6.295, -7.548, 6.313], [-6.298, -5.042, 6.312], [-2.618, -2.524, 7.13], [-4.946, -2.513, 7.131], [-2.61, -7.549, 7.127], [-2.623, 0.003, 7.133], [-2.612, -5.039, 7.129], [-4.948, -5.036, 7.127], [-4.589, -3.775, 7.929], [-2.977, -1.264, 7.932], [-2.968, -6.295, 7.942], [-2.977, -3.782, 7.932], [0.446, -1.256, 7.941], [-4.584, -6.292, 7.937], [-2.544, -6.295, 8.954], [-5.024, -3.776, 8.944], [-2.546, -1.272, 8.951], [-5.021, -1.265, 8.95], [-5.01, -6.294, 8.951], [-2.543, -3.772, 8.954], [-1.461, -3.823, 10.89], [-2.426, -1.266, 11.336], [-4.937, -0.136, 11.413], [-4.994, -6.101, 11.554], [-5.627, -2.101, 11.727], [-4.028, -3.47, 11.87], [-2.44, -5.439, 12.93], [-6.076, -7.02, 13.041], [-1.541, -2.858, 13.534], [-4.179, -1.505, 13.694], [-1.574, -0.078, 13.769], [-3.475, -3.543, 13.954], [-4.927, -5.038, 14.15], [-6.686, -6.883, 15.209], [-0.572, -0.946, 15.459], [-2.546, -4.354, 15.732], [-4.944, -2.999, 15.9], [-2.524, -1.612, 16.01], [-5.642, -5.042, 16.218], [-4.175, -6.589, 16.452], [-4.918, -0.866, 17.512], [-3.472, -2.441, 17.754], [-6.562, -5.857, 17.983], [-4.155, -4.486, 18.112], [-1.526, -3.123, 18.256], [-3.475, -6.532, 18.496], [-2.397, -0.567, 18.75], [-4.171, -2.397, 19.798], [-5.644, -3.93, 20.027], [-0.007, 0.178, 20.244], [-4.94, -5.972, 20.329], [-2.546, -4.622, 20.496], [-3.087, -0.475, 20.802], [-1.648, -2.089, 21.035], [-4.94, -3.945, 22.095], [-7.246, -9.04, -14.894], [-5.332, -12.521, -14.672], [-7.947, -11.081, -14.616], [-5.316, -9.74, -14.487], [-7.316, -13.121, -13.952], [-8.722, -14.703, -13.831], [-7.778, -9.117, -12.799], [-4.346, -10.491, -12.68], [-6.239, -14.036, -12.458], [-8.693, -12.444, -12.321], [-6.187, -11.318, -12.267], [-5.219, -8.758, -11.883], [-6.275, -13.843, -9.84], [-6.264, -11.325, -9.841], [-8.834, -13.844, -9.826], [-8.836, -11.317, -9.842], [-3.784, -8.808, -9.846], [-6.275, -8.822, -9.827], [-5.842, -13.85, -8.828], [-9.265, -13.849, -8.817], [-9.263, -11.323, -8.831], [-5.838, -11.33, -8.824], [-4.218, -8.809, -8.834], [-5.834, -8.814, -8.813], [-6.203, -15.111, -8.02], [-8.907, -15.115, -8.018], [-8.911, -12.582, -8.021], [-3.87, -10.07, -8.018], [-6.2, -12.591, -8.02], [-6.201, -10.078, -8.012], [-5.036, -7.55, -7.028], [-5.033, -10.073, -7.029], [-5.036, -12.589, -7.031], [-7.557, -12.593, -7.209], [-7.556, -10.078, -7.203], [-5.038, -15.109, -7.027], [-5.037, -8.812, -6.176], [-7.554, -13.848, -6.279], [-5.038, -11.333, -6.179], [-7.554, -11.332, -6.279], [-5.037, -13.846, -6.179], [-7.553, -8.812, -6.284], [-6.311, -11.332, -5.337], [-3.763, -11.332, -5.338], [-8.803, -13.848, -5.338], [-3.765, -8.812, -5.34], [-6.307, -8.811, -5.338], [-6.306, -13.85, -5.337], [-8.8, -15.106, -4.449], [-6.306, -15.108, -4.449], [-8.802, -12.59, -4.45], [-6.303, -12.592, -4.451], [-6.304, -10.069, -4.45], [-3.767, -10.069, -4.45], [-7.553, -12.589, -3.561], [-7.553, -10.071, -3.561], [-5.035, -12.589, -3.561], [-5.035, -10.071, -3.561], [-5.035, -7.553, -3.561], [-2.518, -7.553, -3.561], [-7.553, -11.33, -2.67], [-7.553, -8.812, -2.67], [-5.035, -11.33, -2.67], [-5.035, -8.812, -2.67], [-7.553, -13.848, -2.67], [-5.035, -13.848, -2.67], [-6.294, -13.848, -1.78], [-6.294, -11.33, -1.78], [-8.812, -13.848, -1.78], [-8.812, -11.33, -1.78], [-3.777, -8.812, -1.78], [-6.294, -8.812, -1.78], [-6.294, -12.589, -0.89], [-6.294, -10.071, -0.89], [-8.812, -12.589, -0.89], [-3.777, -10.071, -0.89], [-3.777, -7.553, -0.89], [-6.294, -7.553, -0.89], [-5.035, -15.106, 0.0], [-5.035, -12.589, 0.0], [-7.553, -15.106, 0.0], [-7.553, -12.589, 0.0], [-7.553, -10.071, 0.0], [-5.035, -10.071, 0.0], [-5.035, -13.848, 0.89], [-5.035, -11.33, 0.89], [-7.553, -13.848, 0.89], [-7.553, -11.33, 0.89], [-7.553, -8.812, 0.89], [-5.035, -8.812, 0.89], [-6.294, -8.812, 1.78], [-8.812, -13.848, 1.78], [-3.777, -8.812, 1.78], [-6.294, -13.848, 1.78], [-6.294, -11.33, 1.78], [-3.777, -11.33, 1.78], [-8.812, -15.106, 2.67], [-8.812, -12.589, 2.67], [-6.294, -15.106, 2.67], [-6.294, -12.589, 2.67], [-6.294, -10.071, 2.67], [-3.777, -10.071, 2.67], [-5.035, -10.071, 3.561], [-7.553, -15.106, 3.561], [-7.553, -10.071, 3.561], [-5.035, -15.106, 3.561], [-5.035, -12.589, 3.561], [-7.553, -12.589, 3.561], [-7.546, -8.81, 4.452], [-7.548, -11.333, 4.449], [-5.048, -11.333, 4.448], [-5.046, -8.811, 4.452], [-7.547, -13.848, 4.445], [-5.051, -13.848, 4.444], [-6.299, -13.847, 5.386], [-3.778, -8.808, 5.289], [-6.298, -11.327, 5.391], [-8.816, -11.329, 5.294], [-6.296, -8.809, 5.392], [-8.817, -13.848, 5.286], [-6.299, -12.588, 6.314], [-3.777, -7.549, 6.141], [-6.298, -10.064, 6.317], [-3.78, -10.069, 6.138], [-8.819, -15.105, 6.141], [-8.817, -12.589, 6.137], [-4.944, -10.067, 7.129], [-7.652, -10.065, 7.128], [-4.947, -15.109, 7.128], [-4.946, -7.551, 7.131], [-4.944, -12.59, 7.126], [-7.655, -12.587, 7.128], [-8.014, -11.325, 7.927], [-4.588, -8.811, 7.936], [-4.592, -13.85, 7.937], [-4.592, -11.329, 7.931], [-2.975, -8.806, 7.932], [-8.014, -13.842, 7.939], [-5.01, -13.849, 8.952], [-7.585, -11.322, 8.941], [-5.017, -8.814, 8.952], [-7.584, -8.81, 8.942], [-7.595, -13.849, 8.956], [-5.03, -11.315, 8.946], [-3.983, -11.377, 10.977], [-4.951, -8.821, 11.367], [-7.454, -7.693, 11.412], [-7.503, -13.656, 11.572], [-8.142, -9.646, 11.786], [-6.543, -11.028, 11.901], [-4.966, -13.003, 12.962], [-8.594, -14.574, 13.053], [-4.069, -10.407, 13.583], [-6.706, -9.057, 13.709], [-4.092, -7.623, 13.767], [-6.005, -11.093, 13.992], [-7.452, -12.596, 14.168], [-9.204, -14.449, 15.222], [-3.089, -8.498, 15.46], [-5.064, -11.918, 15.758], [-7.457, -10.558, 15.919], [-5.041, -9.165, 16.019], [-8.158, -12.597, 16.237], [-6.693, -14.144, 16.46], [-7.435, -8.415, 17.511], [-5.992, -9.997, 17.762], [-9.078, -13.416, 17.998], [-6.673, -12.047, 18.133], [-4.045, -10.681, 18.271], [-5.992, -14.088, 18.505], [-4.914, -8.124, 18.752], [-6.689, -9.952, 19.807], [-8.164, -11.486, 20.045], [-2.524, -7.375, 20.236], [-7.462, -13.53, 20.347], [-5.064, -12.185, 20.523], [-5.604, -8.029, 20.802], [-4.168, -9.654, 21.049], [-7.451, -11.503, 22.112]]}, "structure_relaxed_in_r2scan": {"lattice_angstrom": [[-5.035, 0.0, 0.0], [-5.035, -15.106, 0.0], [3.767, 3.58, 37.133]], "species": ["B", "Pd", "Pd", "Pd", "B", "Pd", "Pd", "B", "Pd", "Pd", "Pd", "Pd", "H", "H", "H", "H", "H", "H", "C", "C", "C", "C", "C", "C", "C", "C", "C", "C", "C", "C", "C", "C", "C", "C", "C", "C", "C", "C", "C", "C", "C", "C", "C", "C", "C", "C", "C", "C", "C", "C", "C", "C", "C", "C", "C", "C", "C", "C", "C", "C", "C", "C", "C", "C", "C", "C", "C", "C", "C", "C", "C", "C", "C", "C", "C", "C", "C", "C", "C", "C", "C", "C", "C", "C", "C", "C", "C", "C", "C", "C", "C", "C", "C", "C", "C", "C", "C", "C", "C", "C", "C", "C", "C", "C", "C", "C", "C", "C", "C", "C", "C", "C", "C", "C", "C", "C", "C", "C", "C", "C", "C", "C", "C", "C", "C", "C", "C", "C", "C", "C", "C", "C", "C", "C", "C", "C", "C", "C", "H", "H", "H", "H", "H", "H", "Pd", "Pd", "Pd", "Pd", "B", "Pd", "Pd", "B", "Pd", "Pd", "Pd", "B", "Pd", "Pd", "B", "Pd", "Pd", "Pd", "B", "Pd", "Pd", "B", "Pd", "Pd", "Pd", "B", "Pd", "Pd", "B", "Pd", "Pd", "Pd", "B", "Pd", "Pd", "B", "Pd", "Pd", "Pd", "B", "Pd", "Pd", "B", "Pd", "Pd", "Pd", "Pd", "H", "H", "H", "H", "H", "H", "C", "C", "C", "C", "C", "C", "C", "C", "C", "C", "C", "C", "C", "C", "C", "C", "C", "C", "C", "C", "C", "C", "C", "C", "C", "C", "C", "C", "C", "C", "C", "C", "C", "C", "C", "C", "C", "C", "C", "C", "C", "C", "C", "C", "C", "C", "C", "C", "C", "C", "C", "C", "C", "C", "C", "C", "C", "C", "C", "C", "C", "C", "C", "C", "C", "C", "C", "C", "C", "C", "C", "C", "C", "C", "C", "C", "C", "C", "C", "C", "C", "C", "C", "C", "C", "C", "C", "C", "C", "C", "C", "C", "C", "C", "C", "C", "C", "C", "C", "C", "C", "C", "C", "C", "C", "C", "C", "C", "C", "C", "C", "C", "C", "C", "C", "C", "C", "C", "C", "C", "H", "H", "H", "H", "H", "H", "Pd", "Pd", "Pd", "Pd", "B", "Pd", "Pd", "B", "Pd", "Pd", "Pd", "B", "Pd", "Pd", "B", "Pd", "Pd", "Pd", "B", "Pd", "Pd", "B", "Pd", "Pd", "Pd", "B", "Pd", "Pd", "B", "Pd", "Pd", "Pd", "B", "Pd", "Pd"], "cartesian_positions_angstrom": [[-4.739, -1.465, -14.858], [-2.805, -4.943, -14.656], [-5.418, -3.507, -14.58], [-2.8, -2.151, -14.41], [-4.784, -5.571, -13.983], [-6.203, -7.125, -13.837], [-5.288, -1.539, -12.763], [-1.85, -2.93, -12.641], [-3.733, -6.46, -12.447], [-6.186, -4.878, -12.325], [-3.684, -3.76, -12.228], [-2.715, -1.221, -11.774], [-3.789, -6.289, -9.842], [-3.792, -3.777, -9.841], [-6.281, -6.294, -9.839], [-6.278, -3.775, -9.835], [-1.25, -1.256, -9.835], [-3.794, -1.269, -9.84], [-4.221, -6.292, -8.829], [-5.845, -6.293, -8.831], [-5.847, -3.774, -8.827], [-4.231, -3.775, -8.828], [-0.817, -1.259, -8.818], [-4.233, -1.259, -8.821], [-3.861, -7.55, -8.023], [-6.202, -7.552, -8.023], [-6.203, -5.032, -8.022], [-1.17, -2.52, -8.017], [-3.868, -5.031, -8.025], [-3.867, -2.518, -8.022], [-2.519, -0.004, -7.216], [-2.52, -2.515, -7.214], [-2.519, -5.036, -7.212], [-5.036, -5.037, -7.028], [-5.035, -2.52, -7.029], [-2.512, -7.554, -7.21], [-2.516, -1.259, -6.285], [-5.033, -6.297, -6.175], [-2.519, -3.776, -6.283], [-5.037, -3.778, -6.175], [-2.515, -6.295, -6.285], [-5.035, -1.26, -6.178], [-3.766, -3.775, -5.338], [-1.274, -3.774, -5.337], [-6.307, -6.294, -5.34], [-1.271, -1.258, -5.345], [-3.762, -1.258, -5.345], [-3.759, -6.295, -5.343], [-6.305, -7.554, -4.449], [-3.766, -7.554, -4.45], [-6.305, -5.035, -4.452], [-3.766, -5.037, -4.452], [-3.762, -2.513, -4.452], [-1.272, -2.512, -4.451], [-5.036, -5.036, -3.561], [-5.036, -2.518, -3.561], [-2.518, -5.036, -3.561], [-2.518, -2.518, -3.561], [-2.518, 0.0, -3.561], [0.0, 0.0, -3.561], [-5.036, -3.777, -2.67], [-5.036, -1.259, -2.67], [-2.518, -3.777, -2.67], [-2.518, -1.259, -2.67], [-5.036, -6.294, -2.67], [-2.518, -6.294, -2.67], [-3.777, -6.294, -1.78], [-3.777, -3.777, -1.78], [-6.294, -6.294, -1.78], [-6.294, -3.777, -1.78], [-1.259, -1.259, -1.78], [-3.777, -1.259, -1.78], [-3.777, -5.036, -0.89], [-3.777, -2.518, -0.89], [-6.294, -5.036, -0.89], [-1.259, -2.518, -0.89], [-1.259, 0.0, -0.89], [-3.777, 0.0, -0.89], [-2.518, -7.553, 0.0], [-2.518, -5.036, 0.0], [-5.036, -7.553, 0.0], [-5.036, -5.036, 0.0], [-5.036, -2.518, 0.0], [-2.518, -2.518, 0.0], [-2.518, -6.294, 0.89], [-2.518, -3.777, 0.89], [-5.036, -6.294, 0.89], [-5.036, -3.777, 0.89], [-5.036, -1.259, 0.89], [-2.518, -1.259, 0.89], [-3.777, -1.259, 1.78], [-6.294, -6.294, 1.78], [-1.259, -1.259, 1.78], [-3.777, -6.294, 1.78], [-3.777, -3.777, 1.78], [-1.259, -3.777, 1.78], [-6.294, -7.553, 2.67], [-6.294, -5.036, 2.67], [-3.777, -7.553, 2.67], [-3.777, -5.036, 2.67], [-3.777, -2.518, 2.67], [-1.259, -2.518, 2.67], [-2.518, -2.518, 3.561], [-5.036, -7.553, 3.561], [-5.036, -2.518, 3.561], [-2.518, -7.553, 3.561], [-2.518, -5.036, 3.561], [-5.036, -5.036, 3.561], [-5.042, -1.258, 4.454], [-5.044, -3.776, 4.456], [-2.508, -3.777, 4.455], [-2.509, -1.258, 4.454], [-5.043, -6.293, 4.449], [-2.508, -6.295, 4.45], [-3.776, -6.296, 5.291], [-1.257, -1.257, 5.4], [-3.776, -3.774, 5.294], [-6.294, -3.775, 5.397], [-3.776, -1.256, 5.3], [-6.293, -6.296, 5.398], [-3.775, -5.038, 6.143], [-1.257, 0.002, 6.329], [-3.78, -2.514, 6.15], [-1.262, -2.518, 6.328], [-6.295, -7.553, 6.326], [-6.292, -5.036, 6.324], [-2.611, -2.518, 7.14], [-4.948, -2.52, 7.137], [-2.609, -7.553, 7.129], [-2.605, 0.0, 7.143], [-2.606, -5.04, 7.129], [-4.944, -5.036, 7.13], [-4.592, -3.78, 7.942], [-2.966, -1.258, 7.947], [-2.963, -6.296, 7.939], [-2.97, -3.783, 7.934], [0.449, -1.262, 7.946], [-4.585, -6.294, 7.939], [-2.533, -6.296, 8.95], [-5.02, -3.78, 8.961], [-2.535, -1.258, 8.964], [-5.016, -1.258, 8.956], [-5.017, -6.295, 8.953], [-2.539, -3.77, 8.956], [-1.467, -3.804, 10.91], [-2.424, -1.264, 11.336], [-4.931, -0.144, 11.436], [-5.019, -6.121, 11.536], [-5.631, -2.093, 11.774], [-4.035, -3.475, 11.864], [-2.448, -5.447, 12.932], [-6.052, -6.997, 13.095], [-1.564, -2.848, 13.539], [-4.176, -1.515, 13.693], [-1.565, -0.064, 13.768], [-3.498, -3.563, 13.952], [-4.948, -5.049, 14.155], [-6.684, -6.907, 15.232], [-0.571, -0.954, 15.452], [-2.546, -4.366, 15.724], [-4.954, -3.007, 15.904], [-2.529, -1.612, 15.996], [-5.64, -5.056, 16.225], [-4.182, -6.59, 16.456], [-4.922, -0.87, 17.512], [-3.489, -2.447, 17.724], [-6.577, -5.858, 17.995], [-4.164, -4.496, 18.124], [-1.549, -3.126, 18.243], [-3.485, -6.542, 18.509], [-2.4, -0.564, 18.728], [-4.171, -2.398, 19.78], [-5.614, -3.949, 19.992], [0.006, 0.176, 20.243], [-4.931, -5.992, 20.344], [-2.534, -4.618, 20.503], [-3.073, -0.495, 20.786], [-1.644, -2.084, 21.007], [-4.924, -3.929, 22.062], [-7.265, -9.024, -14.881], [-5.325, -12.501, -14.656], [-7.943, -11.063, -14.581], [-5.324, -9.702, -14.43], [-7.302, -13.126, -13.973], [-8.723, -14.684, -13.824], [-7.808, -9.088, -12.782], [-4.369, -10.491, -12.671], [-6.256, -14.016, -12.436], [-8.707, -12.432, -12.321], [-6.212, -11.316, -12.247], [-5.238, -8.78, -11.814], [-6.281, -13.841, -9.844], [-6.286, -11.328, -9.84], [-8.829, -13.841, -9.841], [-8.823, -11.331, -9.837], [-3.784, -8.809, -9.842], [-6.288, -8.814, -9.836], [-5.846, -13.848, -8.832], [-9.262, -13.847, -8.831], [-9.256, -11.33, -8.829], [-5.847, -11.328, -8.828], [-4.216, -8.814, -8.827], [-5.841, -8.812, -8.823], [-6.203, -15.104, -8.021], [-8.902, -15.104, -8.025], [-8.904, -12.593, -8.023], [-3.862, -10.075, -8.019], [-6.203, -12.59, -8.025], [-6.203, -10.07, -8.022], [-5.031, -7.552, -7.033], [-5.033, -10.075, -7.032], [-5.036, -12.591, -7.029], [-7.553, -12.589, -7.216], [-7.55, -10.073, -7.207], [-5.032, -15.107, -7.03], [-5.033, -8.814, -6.18], [-7.553, -13.848, -6.287], [-5.034, -11.331, -6.177], [-7.55, -11.332, -6.283], [-5.036, -13.849, -6.174], [-7.551, -8.813, -6.28], [-6.306, -11.329, -5.342], [-3.761, -11.329, -5.344], [-8.798, -13.848, -5.338], [-3.762, -8.812, -5.34], [-6.304, -8.812, -5.339], [-6.308, -13.849, -5.337], [-8.798, -15.109, -4.451], [-6.308, -15.11, -4.451], [-8.801, -12.586, -4.45], [-6.305, -12.586, -4.451], [-6.305, -10.071, -4.45], [-3.767, -10.071, -4.45], [-7.553, -12.589, -3.561], [-7.553, -10.071, -3.561], [-5.035, -12.589, -3.561], [-5.035, -10.071, -3.561], [-5.035, -7.553, -3.561], [-2.518, -7.553, -3.561], [-7.553, -11.33, -2.67], [-7.553, -8.812, -2.67], [-5.035, -11.33, -2.67], [-5.035, -8.812, -2.67], [-7.553, -13.848, -2.67], [-5.035, -13.848, -2.67], [-6.294, -13.848, -1.78], [-6.294, -11.33, -1.78], [-8.812, -13.848, -1.78], [-8.812, -11.33, -1.78], [-3.777, -8.812, -1.78], [-6.294, -8.812, -1.78], [-6.294, -12.589, -0.89], [-6.294, -10.071, -0.89], [-8.812, -12.589, -0.89], [-3.777, -10.071, -0.89], [-3.777, -7.553, -0.89], [-6.294, -7.553, -0.89], [-5.035, -15.106, 0.0], [-5.035, -12.589, 0.0], [-7.553, -15.106, 0.0], [-7.553, -12.589, 0.0], [-7.553, -10.071, 0.0], [-5.035, -10.071, 0.0], [-5.035, -13.848, 0.89], [-5.035, -11.33, 0.89], [-7.553, -13.848, 0.89], [-7.553, -11.33, 0.89], [-7.553, -8.812, 0.89], [-5.035, -8.812, 0.89], [-6.294, -8.812, 1.78], [-8.812, -13.848, 1.78], [-3.777, -8.812, 1.78], [-6.294, -13.848, 1.78], [-6.294, -11.33, 1.78], [-3.777, -11.33, 1.78], [-8.812, -15.106, 2.67], [-8.812, -12.589, 2.67], [-6.294, -15.106, 2.67], [-6.294, -12.589, 2.67], [-6.294, -10.071, 2.67], [-3.777, -10.071, 2.67], [-5.035, -10.071, 3.561], [-7.553, -15.106, 3.561], [-7.553, -10.071, 3.561], [-5.035, -15.106, 3.561], [-5.035, -12.589, 3.561], [-7.553, -12.589, 3.561], [-7.543, -8.811, 4.454], [-7.543, -11.33, 4.453], [-5.039, -11.331, 4.452], [-5.046, -8.812, 4.454], [-7.539, -13.848, 4.452], [-5.042, -13.848, 4.45], [-6.29, -13.849, 5.396], [-3.776, -8.814, 5.291], [-6.291, -11.328, 5.397], [-8.809, -11.33, 5.299], [-6.295, -8.81, 5.397], [-8.808, -13.848, 5.298], [-6.296, -12.59, 6.322], [-3.776, -7.553, 6.143], [-6.299, -10.067, 6.325], [-3.779, -10.072, 6.148], [-8.811, -15.107, 6.154], [-8.815, -12.587, 6.152], [-4.951, -10.07, 7.133], [-7.645, -10.067, 7.136], [-4.944, -15.109, 7.14], [-4.946, -7.551, 7.131], [-4.951, -12.588, 7.137], [-7.642, -12.587, 7.137], [-7.999, -11.329, 7.942], [-4.59, -8.81, 7.938], [-4.59, -13.847, 7.951], [-4.589, -11.329, 7.939], [-2.967, -8.806, 7.942], [-8.0, -13.845, 7.949], [-5.017, -13.846, 8.964], [-7.565, -11.338, 8.955], [-5.016, -8.812, 8.956], [-7.575, -8.813, 8.952], [-7.575, -13.854, 8.965], [-5.034, -11.322, 8.954], [-3.992, -11.352, 10.949], [-4.953, -8.815, 11.358], [-7.453, -7.696, 11.432], [-7.533, -13.677, 11.548], [-8.151, -9.639, 11.803], [-6.556, -11.033, 11.882], [-4.965, -13.006, 12.946], [-8.57, -14.552, 13.106], [-4.087, -10.405, 13.559], [-6.701, -9.064, 13.694], [-4.084, -7.613, 13.768], [-6.024, -11.11, 13.974], [-7.465, -12.606, 14.165], [-9.202, -14.465, 15.238], [-3.088, -8.505, 15.453], [-5.062, -11.924, 15.738], [-7.469, -10.561, 15.909], [-5.046, -9.165, 15.999], [-8.155, -12.607, 16.236], [-6.7, -14.144, 16.459], [-7.44, -8.421, 17.511], [-6.006, -9.999, 17.73], [-9.094, -13.414, 18.002], [-6.682, -12.051, 18.13], [-4.066, -10.682, 18.25], [-6.004, -14.094, 18.514], [-4.919, -8.119, 18.729], [-6.689, -9.952, 19.784], [-8.134, -11.501, 20.002], [-2.511, -7.377, 20.24], [-7.451, -13.545, 20.349], [-5.052, -12.176, 20.517], [-5.592, -8.05, 20.786], [-4.162, -9.642, 21.013], [-7.442, -11.486, 22.072]]}}], "notes_on_the_results": {"notes": ["at hole barriers under 0.59 eV the Fermi level is inside r²SCAN's own valence band, whose holes may hold the barrier up", "the search could add or remove atoms at the chemical potentials given, as if from a reservoir, and the interface energy includes what that gained; had the two crystals been their only source, with pure elements left over, the same cells would give 1.77 J/m², or less if those elements reacted in turn"]}, "run_times": ["structure search with the learned potential PET-MAD (179 atoms): 1,379 s on 16 vCPUs (AMD EPYC).", "r²SCAN relaxation in our DFT code (179 atoms): 325 s on 16 vCPUs (AMD EPYC).", "relaxation with the learned potential PET-MAD (358 atoms): 124 s on 16 vCPUs (Intel Xeon).", "r²SCAN relaxation in our DFT code (358 atoms): 2,217 s on 16 vCPUs (Intel Xeon).", "r²SCAN single point in our DFT code (358 atoms): 1,099 s on 16 vCPUs (Intel Xeon)."]}